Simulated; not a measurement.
{"formula": "Ba3SrRu2O9", "space_group": "P-3m1", "property": "electric field gradients and quadrupole couplings", "method": {"name": "r²SCAN", "program": "dft", "known_error": "In our tests on 74 crystals, none a known magnet or with a U, 83 quadrupole couplings lay typically 10% from the measured ones, but small ones can be far off, and in four salts with nearly degenerate d orbitals Fe's Mössbauer splittings were mostly 1.6 to 3 times too large."}, "notes": ["The gradients are for atoms at rest. Vzz is the tensor's principal value of largest size. A coupling is the size of eQVzz/h, for the isotope's tabulated quadrupole moment Q (Stone, IAEA, INDC(NDS)-0833, 2021). A site's number counts its element's sites in the structure's order.", "The gradients are those of the magnetic state, whose order, uneven filling of the orbitals or slight distortion can give a site a gradient or an asymmetry that the structure's symmetry forbids. Where it makes a site's atoms differ, the largest is given. An NQR line leaves out the hyperfine field of that order, which would split it.", "The remaining notes are on the crystal's structure and ground state.", "r²SCAN can choose the wrong magnetic order, or give one to a crystal that really has none."], "caution": "The crystal's structure or ground state is in some doubt; see the notes after the results.", "values": {"sites": {"Ba1": {"Vzz_1e21_V_per_m2": 1.58, "asymmetry": 0.0, "isotope": "137Ba", "quadrupole_coupling_size_MHz": 9.03, "highest_NQR_line_MHz": 4.51}, "Ba2": {"Vzz_1e21_V_per_m2": 2.88, "asymmetry": 0.0, "isotope": "137Ba", "quadrupole_coupling_size_MHz": 16.4, "highest_NQR_line_MHz": 8.21}, "Sr": {"Vzz_1e21_V_per_m2": -4.75, "asymmetry": 0.0, "isotope": "87Sr", "quadrupole_coupling_size_MHz": 35.1, "highest_NQR_line_MHz": 5.84}, "Ru": {"Vzz_1e21_V_per_m2": -0.92, "asymmetry": 0.0, "isotope": "101Ru", "quadrupole_coupling_size_MHz": 10.2, "highest_NQR_line_MHz": 3.07}, "O1": {"Vzz_1e21_V_per_m2": 8.16, "asymmetry": 0.12, "Vzz_axis": "towards a neighbouring Ru", "isotope": "17O", "quadrupole_coupling_size_MHz": 5.05, "highest_NQR_line_MHz": 1.51}, "O2": {"Vzz_1e21_V_per_m2": 6.98, "asymmetry": 0.02, "Vzz_axis": "towards a neighbouring Ru", "isotope": "17O", "quadrupole_coupling_size_MHz": 4.32, "highest_NQR_line_MHz": 1.3}}}, "structure": {"cell": {"a": 5.868, "c": 7.411}, "sites": [["Ba", "1a", 0, 0, 0], ["Ba", "2d", "1/3", "2/3", 0.3112], ["Sr", "1b", 0, 0, 0.5], ["Ru", "2d", "1/3", "2/3", 0.8428], ["O", "3e", 0.5, 0, 0], ["O", "6i", 0.1813, 0.8187, 0.6985]], "relaxed_in": "r²SCAN", "starting_structure": "a calculated one from the Alexandria database"}, "ground_state": {"method": "r²SCAN", "program": "dft", "energy_above_hull_meV_per_atom": 0, "magnetic_order": "antiferromagnetic"}, "notes_on_the_results": {"notes": ["By Löwdin's projections, O1's p orbital along the axis of Vzz holds 1.54 electrons, and the two across it 1.71 each on average; O2's p orbital along the axis of Vzz holds 1.50 electrons, and the two across it 1.69 each on average. These counts move charge from anions to cations, so they compare only between sites with like neighbours, and to about 0.03 electron. In our tests an imbalance of under 0.2 electron followed the gradient poorly.", "The remaining notes are on the crystal's structure and ground state.", "Without a U, the gap in r²SCAN of a compound with moments on an open d shell can be several times too narrow.", "The ground state leaves out spin–orbit coupling, which is strong on Ru, and can change or remove the moments, and with them the order and any gap."]}, "run_times": {"this_property": ["r²SCAN single point with electric field gradients (15 atoms, 240 k-points, spin-polarised): 19 s on 16 vCPUs (AMD EPYC).", "r²SCAN single point (15 atoms, 240 k-points, spin-polarised): 23 s on 16 vCPUs (AMD EPYC).", "Together these used 11 vCPU-minutes."]}}